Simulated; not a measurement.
{"formula": "Gd2Mo3O12", "space_group": "Pba2", "property": "electric field gradients and quadrupole couplings", "method": {"name": "r²SCAN", "program": "dft", "known_error": "In our tests on 74 crystals, none a known magnet or with a U, 83 quadrupole couplings lay typically 10% from the measured ones, but small ones can be far off, and in four salts with nearly degenerate d orbitals Fe's Mössbauer splittings were mostly 1.6 to 3 times too large."}, "notes": ["The gradients are for atoms at rest. Vzz is the tensor's principal value of largest size. A coupling is the size of eQVzz/h, for the isotope's tabulated quadrupole moment Q (Stone, IAEA, INDC(NDS)-0833, 2021). A site's number counts its element's sites in the structure's order.", "Spin–orbit coupling is left out, which can move the gradients at and beside Gd. In our tests it moved some heavy elements' by next to nothing, and Bi's in Bi₂Se₃ by over half.", "The gradient at Gd1 and Gd2 is less sure than the known error says: in our tests on three metals, Gd's was 0.4 to 1.6 times the measured one.", "The gradients are those of the magnetic state, whose order, uneven filling of the orbitals or slight distortion can give a site a gradient or an asymmetry that the structure's symmetry forbids. Where it makes a site's atoms differ, the largest is given. An NQR line leaves out the hyperfine field of that order, which would split it.", "The remaining notes are on the crystal's structure and ground state.", "A real form can lie above another if it is made at high pressure or temperature. DFT can also misrank two forms, as r²SCAN puts rutile above anatase, and hcp Co above bcc.", "In a wide-gap oxide of Ti, V, Nb, Ta, Mo or W, the gap in r²SCAN is typically 0 to 15% below the measured edge of absorption, by our tests.", "r²SCAN can choose the wrong magnetic order, or give one to a crystal that really has none."], "caution": "Some of these results are doubtful; see the notes after them.", "values": {"sites": {"Gd1": {"Vzz_1e21_V_per_m2": -11.6, "asymmetry": 0.07, "isotope": "155Gd", "quadrupole_coupling_size_MHz": 357, "highest_NQR_line_MHz": 179}, "Gd2": {"Vzz_1e21_V_per_m2": -12.3, "asymmetry": 0.27, "isotope": "155Gd", "quadrupole_coupling_size_MHz": 376, "highest_NQR_line_MHz": 190}, "Mo1": {"Vzz_1e21_V_per_m2": 2.42, "asymmetry": 0.45, "isotope": "95Mo", "quadrupole_coupling_size_MHz": 1.28, "highest_NQR_line_MHz": 0.372}, "Mo2": {"Vzz_1e21_V_per_m2": -3.2, "asymmetry": 0.99, "isotope": "95Mo", "quadrupole_coupling_size_MHz": 1.7, "highest_NQR_line_MHz": 0.452}, "Mo3": {"Vzz_1e21_V_per_m2": -2.55, "asymmetry": 0.05, "isotope": "95Mo", "quadrupole_coupling_size_MHz": 1.36, "highest_NQR_line_MHz": 0.407}, "O1": {"Vzz_1e21_V_per_m2": 3.07, "asymmetry": 0.92, "Vzz_axis": "towards a neighbouring Mo", "isotope": "17O", "quadrupole_coupling_size_MHz": 1.9, "highest_NQR_line_MHz": 0.509}, "O2": {"Vzz_1e21_V_per_m2": 2.31, "asymmetry": 0.34, "Vzz_axis": "towards a neighbouring Mo", "isotope": "17O", "quadrupole_coupling_size_MHz": 1.43, "highest_NQR_line_MHz": 0.42}, "O3": {"Vzz_1e21_V_per_m2": 2.36, "asymmetry": 0.4, "Vzz_axis": "towards a neighbouring Mo", "isotope": "17O", "quadrupole_coupling_size_MHz": 1.46, "highest_NQR_line_MHz": 0.425}, "O4": {"Vzz_1e21_V_per_m2": 2.26, "asymmetry": 0.48, "Vzz_axis": "towards a neighbouring Mo", "isotope": "17O", "quadrupole_coupling_size_MHz": 1.4, "highest_NQR_line_MHz": 0.403}, "O5": {"Vzz_1e21_V_per_m2": 2.52, "asymmetry": 0.28, "Vzz_axis": "towards a neighbouring Mo", "isotope": "17O", "quadrupole_coupling_size_MHz": 1.56, "highest_NQR_line_MHz": 0.461}, "O6": {"Vzz_1e21_V_per_m2": 3.0, "asymmetry": 0.96, "Vzz_axis": "towards a neighbouring Mo", "isotope": "17O", "quadrupole_coupling_size_MHz": 1.86, "highest_NQR_line_MHz": 0.495}, "O7": {"Vzz_1e21_V_per_m2": 2.57, "asymmetry": 0.31, "Vzz_axis": "towards a neighbouring Mo", "isotope": "17O", "quadrupole_coupling_size_MHz": 1.59, "highest_NQR_line_MHz": 0.468}, "O8": {"Vzz_1e21_V_per_m2": 2.54, "asymmetry": 0.18, "Vzz_axis": "towards a neighbouring Mo", "isotope": "17O", "quadrupole_coupling_size_MHz": 1.57, "highest_NQR_line_MHz": 0.468}, "O9": {"Vzz_1e21_V_per_m2": 2.33, "asymmetry": 0.87, "Vzz_axis": "towards a neighbouring Mo", "isotope": "17O", "quadrupole_coupling_size_MHz": 1.44, "highest_NQR_line_MHz": 0.39}, "O10": {"Vzz_1e21_V_per_m2": 2.29, "asymmetry": 0.79, "Vzz_axis": "towards a neighbouring Mo", "isotope": "17O", "quadrupole_coupling_size_MHz": 1.42, "highest_NQR_line_MHz": 0.388}, "O11": {"Vzz_1e21_V_per_m2": 2.51, "asymmetry": 0.3, "Vzz_axis": "towards a neighbouring Mo", "isotope": "17O", "quadrupole_coupling_size_MHz": 1.56, "highest_NQR_line_MHz": 0.459}, "O12": {"Vzz_1e21_V_per_m2": 2.32, "asymmetry": 0.37, "Vzz_axis": "along c (towards a neighbouring Mo)", "isotope": "17O", "quadrupole_coupling_size_MHz": 1.44, "highest_NQR_line_MHz": 0.42}}}, "structure": {"cell": {"a": 10.405, "b": 10.445, "c": 10.711}, "sites": [["Gd", "4c", 0.0075, 0.1886, 0], ["Gd", "4c", 0.1888, 0.5048, 0.4744], ["Mo", "4c", 0.0031, 0.7931, 0.38], ["Mo", "4c", 0.2056, 0.5122, 0.0936], ["Mo", "4c", 0.242, 0.7573, 0.7367], ["O", "4c", 0.0066, 0.3718, 0.4279], ["O", "4c", 0.0223, 0.1958, 0.2184], ["O", "4c", 0.1142, 0.3877, 0.0283], ["O", "4c", 0.1162, 0.1172, 0.4564], ["O", "4c", 0.1233, 0.829, 0.8305], ["O", "4c", 0.1288, 0.9942, 0.0483], ["O", "4c", 0.1451, 0.182, 0.8351], ["O", "4c", 0.1697, 0.6441, 0.6373], ["O", "4c", 0.1567, 0.6643, 0.0421], ["O", "4c", 0.1585, 0.8458, 0.4175], ["O", "4c", 0.1833, 0.3748, 0.6435], ["O", "4c", 0.1925, 0.5107, 0.2566]], "relaxed_in": "r²SCAN", "starting_structure": "a calculated one from the Open Quantum Materials Database"}, "ground_state": {"method": "r²SCAN", "program": "dft", "energy_above_hull_meV_per_atom": 9, "magnetic_order": "antiferromagnetic", "kind_of_order_is_decided_in_this_method": false}, "notes_on_the_results": {"notes": ["By Löwdin's projections, O1's p orbital along the axis of Vzz holds 1.55 electrons, and the two across it 1.66 each on average; O6's p orbital along the axis of Vzz holds 1.55 electrons, and the two across it 1.66 each on average; O7's p orbital along the axis of Vzz holds 1.53 electrons, and the two across it 1.65 each on average. These counts move charge from anions to cations, so they compare only between sites with like neighbours, and to about 0.03 electron. In our tests an imbalance of under 0.2 electron followed the gradient poorly.", "Where the asymmetry is near 1, Vzz's sign and axis say little.", "The remaining notes are on the crystal's structure and ground state.", "The crystal lies 9 meV per atom above another structure of this formula, a measured one (COD 4002087) in space group C2/c.", "The magnetic order is undecided, since the lowest states are too close to rank with confidence."]}, "run_times": {"this_property": ["r²SCAN single point with electric field gradients (68 atoms, 36 k-points, spin-polarised): 8.5 min on 16 vCPUs (AMD EPYC).", "r²SCAN single point (68 atoms, 36 k-points, spin-polarised): 11 min on 16 vCPUs (AMD EPYC).", "Together these used 5.2 vCPU-hours."]}}